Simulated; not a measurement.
{"formula": "TlGdTe2", "space_group": "R-3m", "property": "surface energy and band edges", "of": {"face": "(1 0 -1 4)", "termination": "Te, with TlGd at 0.14 Å beneath it as cut"}, "method": {"name": "r²SCAN+rVV10 on a slab, with HSE06 for the band edges that are marked so", "program": "dft", "known_error": "Magnets with a gap are untested, and on ten faces of other crystals ionisation energies were on average 0.8 eV too low in r²SCAN and 0.4 eV off in HSE06, and up to 1.7 and 1.1 too low."}, "notes": ["The slab was started in the crystal's magnetic order, and no other was tried at the face.", "The moments are sizes, for each element's outermost atoms, however deep those lie. Each is within a sphere whose radius is about 0.4 of its atom's shortest bond, so a change in that bond at the face changes the value by that alone.", "The cut breaks 4.7 Gd–Te (3.11 Å) and 4.7 Tl–Te (3.44 Å) bonds per nm², for the two new faces together.", "The slab's atoms weren't shaken in DFT, so any distortion that orders the orbitals at the face may have been missed. In our tests with a U on six faces whose ions have a choice of orbitals, shaking lowered two surface energies, by 12 and 23%.", "The slab is bare and stoichiometric. A learned potential (PET-OMat, with Tb for Gd) chose its cut and starting positions, from which r²SCAN+rVV10 relaxed it, with its middle held. A reconstruction may have been missed.", "The remaining notes are on the crystal's structure and ground state.", "Without spin–orbit coupling, a narrow gap in r²SCAN+rVV10 of a compound of Sb, Te, Hg or Tl can be too wide as well as too narrow.", "With spin–orbit coupling a gap in r²SCAN+rVV10 is usually too narrow, so it needn't be nearer the real one than the gap without.", "r²SCAN+rVV10 can choose the wrong magnetic order, or give one to a crystal that really has none."], "values": {"surface_energy_J_per_m2": 0.43, "ionisation_energy_eV": 4.07, "electron_affinity_eV": 3.23, "ionisation_energy_hse06_eV": 4.03, "electron_affinity_hse06_eV": 3.03, "gap_at_face_eV": 0.84, "tensile_surface_stress_averaged_over_directions_N_per_m": 0.3, "outer_atoms_move_out_from_slab_middle_A": {"Te": 0.04}, "moment_within_spheres_of_topmost_atoms_μB": {"Gd": 7.03}, "their_moment_within_spheres_in_the_crystal_μB": {"Gd": 7.03}}, "structure": {"cell": {"a": 4.447, "c": 24.242}, "sites": [["Tl", "3a", 0, 0, 0], ["Gd", "3b", 0, 0, 0.5], ["Te", "6c", 0, 0, 0.2392]], "relaxed_in": "r²SCAN+rVV10", "starting_structure": "a calculated one from the Materials Project", "slab": {"atoms": 48, "thickness_A": 19.5, "surface_cell": {"a": 8.9, "b": 10.56, "gamma": 65.1}}}, "ground_state": {"method": "r²SCAN+rVV10", "program": "dft", "energy_above_hull_meV_per_atom": 0, "magnetic_order": "antiferromagnetic"}, "notes_on_the_results": {"notes": ["The values leave out spin–orbit coupling, which takes the crystal's gap from 0.84 to 0.73 eV, and can move both band edges."]}, "run_times": {"this_property": ["The learned potential PET-OMat, first guess at the structure, which DFT may not use (8 atoms): 10 s on 4 vCPUs (AMD EPYC).", "The learned potential PET-OMat, screening and relaxations of candidate slabs, 3 runs (at most 96 atoms): from 36 s (1 face) to 2.9 min (13 faces) on 16 vCPUs, summing to 4.2 min.", "r²SCAN+rVV10 relaxation in a fixed cell, 6 runs (spin-polarised, cell with vacuum): from 25 s (16 atoms, 15 k-points, 5 steps) to 4.1 min (64 atoms, 6 k-points, 4 steps) on 16 vCPUs (AMD EPYC), summing to 9.9 min.", "r²SCAN+rVV10 single point, 12 runs (spin-polarised): from 13 s (8 atoms, 132 k-points) to 4.6 min (64 atoms, 12 k-points, cell with vacuum) on 16 vCPUs (AMD EPYC), summing to 13 min.", "r²SCAN+rVV10 single point with band energies, 3 runs (spin-polarised, cell with vacuum): from 84 s (24 atoms, 28 k-points, bands at 26 k-points) to 8.0 min (64 atoms, 12 k-points, bands at 17 k-points) on 16 vCPUs (AMD EPYC), summing to 11 min.", "r²SCAN+rVV10 single point with band energies, 2 runs (8 atoms, bands at 1 k-point, spin-polarised): 16 s (30 k-points) and 27 s (80 k-points) on 4 vCPUs (AMD EPYC).", "HSE06 single point with band energies, 2 runs (8 atoms, 30 k-points, bands at 4 k-points, spin-polarised): 45 to 47 s each on 16 vCPUs (AMD EPYC).", "PBEsol+U single point, 2 runs (8 atoms, 12 k-points, spin-polarised): 7 to 8 s each on 4 vCPUs (AMD EPYC).", "PBEsol+U search for the lowest filling of the orbitals (8 atoms, 12 k-points, spin-polarised, light settings): 4 s on 4 vCPUs (AMD EPYC).", "HSE06 single point, 3 runs (spin-polarised, cell with vacuum): from 2.5 min (16 atoms, 12 k-points) to 8.4 min (48 atoms, 4 k-points) on 16 vCPUs (AMD EPYC), summing to 14 min.", "Together these used 15 vCPU-hours.", "These runs were for 3 cuts of its faces together."]}}